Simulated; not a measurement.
{"formula": "Zr2Ag2Al", "space_group": "Cmmm", "property": "relaxed structure and formation energy", "method": {"name": "r²SCAN", "program": "dft", "known_error": "On alloys and other crystals with few anions or none in our tests, it missed measured formation enthalpies by 0.05 eV per atom and volumes by 1.5% on average. Its competing phases and elements may have used any of our builds. Put on one zero, their energies agreed within 0.13 meV per atom in nine of ten, but about one magnetic run in fifty ended in another state."}, "notes": ["A learned potential took the relaxation's first steps, and DFT finished it. No distortion of lower symmetry was looked for, except any that an order of spins or orbitals brings, so the crystal may be unstable against one.", "The hull is built from a list of measured and predicted phases of these elements, in the same method. Most of those were relaxed by a learned potential and then loosely by DFT, which in a few left the potential's cell as it was.", "In our tests the cohesive energies of 22 transition metals missed by 0.4 eV per atom on average, and a compound carries its elements' errors in proportion.", "The states at the Fermi level are averaged over about 0.1 eV.", "The formation energy is relative to ω-Zr (lower in r²SCAN than its usual form), fcc Ag and fcc Al.", "Our list of phases has no other structure of this formula, so none was compared."], "values": {"formation_energy_eV_per_atom": -0.179, "energy_above_hull_meV_per_atom": 92, "cohesive_energy_eV_per_atom": 4.32, "band_gap_eV": 0.0, "states_at_fermi_level_per_eV_per_atom": 0.53, "unenhanced_sommerfeld_coefficient_mJ_per_K2_per_mol_of_atoms": 1.25, "density_g_per_cm3": 7.22, "volume_Å3_per_atom": 19.56, "magnetic_order": "none", "dimensions_of_bonding": 3, "is_polar": false, "nearest_neighbours_Å": {"Ag–Ag": 2.81, "Zr–Al": 2.94}, "neighbours": {"Zr": "4 Al at 2.94 Å, 4 Zr (2 at 3.00 and 2 at 3.03 Å) and 4 Ag at 3.04 Å [cuboctahedron]", "Ag": "6 Ag (2 at 2.81, 2 at 3.00 and 2 at 3.03 Å) and 4 Zr at 3.04 Å", "Al": "8 Zr at 2.94 Å and 4 Al (2 at 3.00 and 2 at 3.03 Å) [cuboctahedron]"}, "lowest_mixture_of_other_formulas": [{"formula": "Zr4Al3", "space_group": "P6/mmm", "share_of_atoms": 0.467, "formation_energy_eV_per_atom": -0.512, "structure_is_from": "the Materials Project"}, {"formula": "ZrAg", "space_group": "P4/nmm", "share_of_atoms": 0.267, "formation_energy_eV_per_atom": -0.123, "structure_is_from": "the Materials Project"}, {"formula": "Ag", "share_of_atoms": 0.267}], "energy_above_that_mixture_meV_per_atom": 92}, "structure": {"cell": {"a": 3.031, "b": 21.492, "c": 3.003}, "sites": [["Zr", "4i", 0, 0.094, 0], ["Ag", "4j", 0, 0.305, 0.5], ["Al", "2c", 0.5, 0, 0.5]], "relaxed_in": "r²SCAN", "before_relaxation": {"source": "a calculated one from the Alexandria database", "space_group": "Cmmm", "cell": {"a": 3.039, "b": 21.612, "c": 3.037}, "sites": [["Zr", "4i", 0, 0.0931, 0], ["Ag", "4j", 0, 0.3059, 0.5], ["Al", "2c", 0.5, 0, 0.5]]}}, "notes_on_the_results": {"notes": ["No lower state came from starting with parallel or opposed spins."]}, "run_times": {"relaxation_and_ground_state": ["The learned potential PET-MAD, first guess at the structure, which DFT may not use (5 atoms): 13 s on 4 vCPUs (AMD EPYC).", "r²SCAN single point, 11 runs: from 8 s (5 atoms, 336 k-points, light settings) to 24 s (10 atoms, 162 k-points, spin-polarised, light settings) on 4 vCPUs (AMD EPYC), summing to 2.6 min.", "r²SCAN single point, 2 runs (10 atoms, spin-polarised, light settings): 10 s (168 k-points) and 11 s (162 k-points) on 16 vCPUs.", "r²SCAN relaxation (5 atoms, 384 k-points, 5 steps): 21 s on 4 vCPUs (AMD EPYC).", "r²SCAN single point with band energies (5 atoms, 448 k-points, bands at 362 k-points): 23 s on 4 vCPUs (AMD EPYC).", "Together these used 20 vCPU-minutes."]}}